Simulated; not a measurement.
{"formula": "C12H12F6N4Si", "space_group": "P-1", "property": "orbital make-up of the electronic states", "method": {"name": "r²SCAN+rVV10, with Löwdin's projections of the states", "program": "our DFT code", "known_error": "In our tests on 61 crystals, our DFT code and VASP agreed within 0.05 eV on a centre and 1 point on a share nine times in ten, but another choice of orbitals often changes a share by 10 to 60% of itself, and typically moves a centre by 0.1 eV, or by 0.3 for an early metal's d and 0.7 for a metal's p."}, "notes": ["Our DFT code projects the states on free atoms' orbitals, made orthogonal by Löwdin's method, and our own script averages over energy, so counts and shares are approximate.", "A shell's centre is the mean energy of the middle 80% of its filled states, over all its element's atoms, and its marks are the means around their 10% and 90% points. Its count includes its share of the bonds, so a formally empty shell has one too.", "Energies are from the valence-band top, and states are counted down to −12 eV. A shell may have gaps between its marks, so its centre is a mean and needn't be a level. Weight in a distant band can pull a mark far out, and the centre too.", "The shares of the highest filled and the lowest empty state are means over any states that are degenerate with them. Those within 0.3 eV can differ, since a flatter band nearby can outweigh that state.", "The rest of the states lies in shells that aren't named, such as most elements' outer s, or in no orbital, as between the atoms.", "The remaining notes are on the crystal's structure and ground state.", "In a crystal of molecules, the gap in r²SCAN+rVV10 was typically 35 to 45% narrower than by G₀W₀ in our tests."], "caution": "Some of these results are doubtful; see the notes after them.", "structure": {"cell": {"a": 6.392, "b": 6.799, "c": 8.633, "alpha": 86.41, "beta": 71.95, "gamma": 61.34}, "sites": [["Si", "1a", 0, 0, 0], ["C", "2i", 0.0528, 0.608, 0.6027], ["C", "2i", 0.1097, 0.4775, 0.3306], ["C", "2i", 0.1633, 0.5835, 0.4337], ["C", "2i", 0.3191, 0.8554, 0.4375], ["C", "2i", 0.4901, 0.9006, 0.3266], ["C", "2i", 0.5006, 0.611, 0.2166], ["N", "2i", 0.3277, 0.6737, 0.366], ["N", "2i", 0.4008, 0.2529, 0.8077], ["H", "2i", 0.0904, 0.6928, 0.6842], ["H", "2i", 0.1894, 0.4646, 0.1989], ["H", "2i", 0.1921, 0.9353, 0.5581], ["H", "2i", 0.2567, 0.2613, 0.9081], ["H", "2i", 0.4423, 0.5332, 0.8642], ["H", "2i", 0.4575, 0.9715, 0.6716], ["F", "2i", 0.0063, 0.2454, 0.0296], ["F", "2i", 0.0183, 0.0451, 0.8029], ["F", "2i", 0.3175, 0.8535, 0.9431]], "relaxed_in": "r²SCAN+rVV10", "starting_structure": "a measured one from the Crystallography Open Database"}, "values": {"filled_shells": {"Si 3p": {"electrons_per_atom": 0.6, "centre_eV": -5.36, "lower_mark_eV": -5.9, "upper_mark_eV": -4.4}, "C 2p": {"electrons_per_atom": 2.7, "centre_eV": -4.8, "lower_mark_eV": -9.5, "upper_mark_eV": -0.5}, "N 2p": {"electrons_per_atom": 3.2, "centre_eV": -6.06, "lower_mark_eV": -10.4, "upper_mark_eV": -2.0}, "H 1s": {"electrons_per_atom": 0.6, "centre_eV": -6.53, "lower_mark_eV": -9.9, "upper_mark_eV": -4.0}, "F 2p": {"electrons_per_atom": 5.7, "centre_eV": -3.27, "lower_mark_eV": -5.9, "upper_mark_eV": -1.7}}, "shares_within_0.3_eV_of_the_valence_band_top_percent": {"C 2p": 86, "N 2p": 13, "F 2p": 1, "the rest": 1}, "shares_within_0.3_eV_of_the_conduction_band_bottom_percent": {"C 2p": 84, "N 2p": 12, "the rest": 4}, "shares_of_the_highest_filled_state_percent": {"C 2p": 90, "N 2p": 8, "F 2p": 1, "the rest": 1}, "shares_of_the_lowest_empty_state_percent": {"C 2p": 86, "N 2p": 9, "the rest": 4}}, "ground_state": {"method": "r²SCAN+rVV10", "program": "our DFT code", "energy_above_hull_meV_per_atom": 191, "magnetic_order": "none"}, "notes_on_the_results": {"notes": ["What a shell has below the lowest energy that is counted, as in the 2s bands of N, O and F, is left out, so its count can be short. That limit may run through a band here, so the marks and centres of N 2p may depend on it."]}, "run_times": {"this_property": ["Our DFT code, r²SCAN+rVV10 single point with density of states (35 atoms, 75 k-points, 700-point k-mesh for the density of states): 91 s on 16 vCPUs (AMD EPYC)."]}}